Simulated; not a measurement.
{"material": "amorphous Ge₃₈In₁₀Se₅₂", "nominal_atomic_percent": {"Ge": 38.0, "In": 10.0, "Se": 52.0}, "how_its_cells_were_made": "A learned potential (a NEP) cooled 6 melts of about 100 atoms (starting temperature 1200 K) at 0.7 K/ps, under 0.3 GPa, and another, PET-MAD, annealed them. VASP, in r²SCAN+rVV10 without spin, then relaxed each glass's atoms and volume at 0 K. The melts were cooled under a load, which was chosen to bring six trial glasses near their measured densities. So fast a quench leaves more disorder than a real glass has, and the composition may really crystallise or unmix.", "cell": "Number 6 of 6. One cell's values scatter about the glass's.", "atoms_in_the_cell": {"Ge": 38, "In": 10, "Se": 52}, "structure": {"method": "A learned potential's quench, last relaxed in r²SCAN+rVV10 by our DFT code.", "cubic_cell_side_angstrom": 13.85, "positions_angstrom": {"Ge": [[8.86, 2.83, 9.31], [12.37, 2.38, 0.48], [7.68, 2.18, 13.3], [5.26, 10.09, 5.2], [9.22, 7.44, 11.06], [4.14, 0.66, 0.49], [0.99, 6.53, 2.91], [3.02, 6.2, 4.67], [8.0, 12.52, 13.65], [12.16, 4.43, 8.59], [3.68, 12.04, 12.24], [13.01, 6.9, 6.02], [9.12, 12.24, 6.62], [4.35, 4.85, 10.18], [3.73, 3.0, 3.68], [1.84, 11.03, 1.72], [4.32, 11.39, 1.92], [13.46, 2.6, 11.42], [11.88, 11.73, 0.65], [13.67, 2.8, 4.36], [11.22, 6.66, 9.47], [10.5, 6.65, 13.15], [7.68, 10.21, 5.85], [0.82, 9.54, 13.76], [6.61, 5.25, 3.24], [12.47, 4.47, 6.09], [5.49, 12.41, 0.04], [3.4, 2.89, 11.43], [3.87, 8.5, 3.86], [7.71, 0.86, 8.3], [11.62, 11.79, 7.58], [6.77, 5.75, 10.51], [4.08, 8.13, 12.58], [0.78, 13.55, 7.31], [9.88, 0.41, 2.01], [2.58, 0.83, 10.19], [12.0, 9.43, 11.9], [7.37, 8.34, 12.49]], "In": [[5.26, 7.9, 8.6], [10.46, 13.15, 10.53], [0.58, 5.84, 12.12], [7.33, 7.7, 2.29], [8.83, 6.97, 6.11], [5.83, 3.86, 6.85], [11.26, 5.56, 2.88], [1.34, 10.31, 6.42], [4.54, 13.61, 6.73], [12.92, 12.7, 4.36]], "Se": [[2.01, 3.51, 5.25], [0.44, 4.24, 9.63], [12.34, 0.25, 6.65], [2.21, 13.69, 13.21], [1.25, 7.6, 6.8], [10.38, 12.54, 3.48], [8.38, 0.65, 6.02], [10.21, 4.74, 5.15], [13.23, 7.86, 10.49], [2.9, 6.74, 10.73], [2.38, 10.04, 11.87], [8.18, 4.65, 7.92], [6.3, 6.24, 12.97], [6.24, 6.26, 5.5], [5.18, 12.18, 3.98], [7.55, 0.29, 1.72], [12.69, 7.68, 3.66], [5.61, 1.84, 8.66], [8.19, 9.45, 0.52], [10.99, 0.15, 13.7], [5.03, 2.66, 13.25], [3.66, 4.82, 7.92], [2.76, 1.33, 2.34], [4.17, 5.1, 2.53], [4.11, 12.85, 10.05], [12.48, 10.47, 5.64], [11.21, 7.95, 7.35], [1.67, 9.58, 3.7], [7.91, 8.86, 7.85], [7.78, 0.35, 11.73], [5.76, 9.59, 11.25], [0.7, 11.63, 8.67], [11.17, 2.37, 9.3], [8.99, 8.9, 4.24], [13.03, 11.52, 12.2], [1.58, 3.38, 12.91], [10.85, 2.51, 2.43], [9.33, 5.75, 1.19], [8.25, 3.89, 11.36], [4.03, 10.22, 7.24], [2.26, 1.48, 7.89], [4.72, 9.04, 1.68], [13.63, 4.39, 2.35], [1.62, 7.11, 0.58], [1.72, 12.91, 5.24], [11.85, 8.41, 0.2], [5.62, 2.19, 4.81], [9.98, 9.79, 10.79], [0.27, 0.41, 10.61], [0.07, 12.74, 1.9], [11.92, 4.77, 12.69], [7.96, 12.41, 8.85]]}}, "density": {"method": "The volume that VASP's r²SCAN+rVV10 gave after the learned potential's quench.", "known_error": "It was about 4% under the measured density in 32 chalcogenide glasses and films.", "g_per_cm3": 5.01}, "thermal_conductivity": {"method": "Calculated by the harmonic theory of Allen and Feldman, in r²SCAN+rVV10 without spin, by our plane-wave PAW DFT code. That relaxed the cell's atoms again at its volume, to 0.003 eV/Å, and found its force constants by perturbation theory, at 300 eV and Γ. They were interpolated to 4×4×4 wavevectors. The long-ranged forces of the Born charges are left out in this cell, where the filled and empty levels at that k-point, which may be a defect's, lie within 0.5 eV, and the levels there are smeared by 0.05 eV. A mode's diffusivity sums its couplings to the others by the heat flux, and we gave that sum's delta function a Gaussian's standard deviation of 0.4 meV, which is four spacings of the lower half of the modes. The modes have Bose–Einstein statistics, and the structure is frozen at every temperature. Anharmonicity, the long free paths of sound waves, any electrons' heat and a film's interfaces are left out.", "known_error": "It usually reads low, and it failed its check on changes. For about 35 chalcogenide glasses and films at room temperature, it gave a median of about 0.75 of the measured value, and 0.6 to 1.15 for eight in ten. Most bulk selenides read about 0.7, as did Ge₂Sb₂Te₅, the best-measured film, while one laboratory's films and two Te-rich glasses mostly read high. It followed the changes among bulk Ge–Ga–Se glasses, but among like tellurides it did worse than assuming none. Other temperatures are unchecked, and many such glasses soften or crystallise below 600 K.", "at_300_k_w_per_m_k": 0.202, "along_x_y_and_z_at_300_k_w_per_m_k": [0.217, 0.191, 0.2], "by_temperature_w_per_m_k": {"100 K": 0.181, "150 K": 0.193, "200 K": 0.199, "250 K": 0.201, "300 K": 0.202, "400 K": 0.204, "500 K": 0.205, "600 K": 0.205}}, "run_times": ["r²SCAN+rVV10 relaxation, perturbation theory and Allen–Feldman sums in our DFT code (100 atoms): 982 s on 16 vCPUs (AMD EPYC)."]}